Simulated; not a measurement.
{"formula": "Zr2Ru6C", "space_group": "Fm-3m", "property": "plasma frequency and Fermi velocity", "method": {"name": "r²SCAN", "program": "The DFT code and BoltzTraP2 26.3.1", "known_error": "In our tests on 28 metals, its plasma frequencies missed the measured ones by 13% in the median and were mostly too high, most of all in the magnets Fe and FeSn, at 1.7 and 2.6 times the measured."}, "notes": ["BoltzTraP2 interpolated the bands from 364 irreducible k-points. The sums over the Fermi surface are at 300 K, without spin–orbit coupling. The plasma frequency is Drude's, unscreened. All electrons are taken to have one mean free path λ, which isn't calculated. Correlations that make electrons heavier are left out."], "structure": {"cell": {"a": 7.988}, "sites": [["Zr", "8c", 0.25, 0.25, 0.25], ["Ru", "24e", 0.2571, 0, 0], ["C", "4a", 0, 0, 0]], "relaxed_in": "r²SCAN", "starting_structure": "a calculated one, made by putting other elements into a structure from the Materials Project or the Crystallography Open Database and relaxing it with the learned potential PET-OMat"}, "values": {"plasma_frequency_eV": 5.26, "rms_fermi_velocity_1e5_m_per_s": 4.64, "resistivity_times_mean_free_path_1e-16_ohm_m2": 8.82}, "ground_state": {"method": "r²SCAN", "program": "dft", "energy_above_hull_meV_per_atom": 44, "magnetic_order": "none"}, "notes_on_the_results": {"notes": ["On their own k-mesh, these sums have 0.70 states per eV and atom at the Fermi level."]}, "run_times": {"this_property": ["r²SCAN single point with band energies, 3 runs (9 atoms, 7×7×7 k-mesh): from 9 s (bands at 29 k-points) to 14 s (bands at 145 k-points) on 4 vCPUs (AMD EPYC), summing to 34 s.", "r²SCAN single point with band energies, 4 runs (9 atoms, 7×7×7 k-mesh): from 9 s (bands at 364 k-points) to 13 s (bands at 320 k-points) on 16 vCPUs (AMD EPYC), summing to 44 s.", "BoltzTraP2, band interpolation and Boltzmann transport, 4 runs (9 atoms, 10 bands): from 11 s (29 irreducible k-points) to 12 s (145 irreducible k-points) on 4 vCPUs (AMD EPYC), summing to 45 s.", "Together these used 17 vCPU-minutes."]}}